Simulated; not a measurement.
{"formula": "CsBa2Cr2F11", "space_group": "I4/mmm", "property": "electronic permittivity and Born charges", "method": {"name": "HSE06 perturbation theory, with the ions held, on the structure from r²SCAN+U (U = 1 eV on Cr), in its magnetic order", "program": "dft", "known_error": "In our tests of HSE06 on 15 magnetic insulators, beside four in which it gave no value or didn't finish, the electronic permittivity was typically 6% from the measured one, and no crystal's mean error was much over 10%, except in two compounds of Eu, whose values were 20 and 51% too high."}, "notes": ["The indices and the reflectance, at normal incidence, hold well below the gap and above the vibrations, and the polarisability is by Clausius and Mossotti's relation. A single permittivity is a mean over directions, and the single index and the reflectance follow from the mean electronic permittivity. The principal indices are listed lowest first, and the birefringence is their spread.", "Tensors have x along a and y in the plane of a and b, and a Born tensor is that of the atom at its site's listed position, with a row for each direction of the field. An element's sites are numbered in the structure's order.", "The structure's stability wasn't tested in HSE06.", "The remaining notes are on the crystal's structure and ground state.", "In our tests on five chlorides and bromides, the gap in r²SCAN with a U was up to 1.5 eV too narrow. We have tested no fluoride, whose gap may be several eV too narrow.", "r²SCAN+U can choose the wrong magnetic order, or give one to a crystal that really has none."], "structure": {"cell": {"a": 6.022, "c": 15.205}, "sites": [["Cs", "2a", 0, 0, 0], ["Ba", "4d", 0, 0.5, 0.25], ["Cr", "4e", 0, 0, 0.3736], ["F", "2b", 0, 0, 0.5], ["F", "4e", 0, 0, 0.2486], ["F", "16m", 0.2238, 0.2238, 0.3654]], "relaxed_in": "r²SCAN+U (U = 1 eV on Cr)", "starting_structure": "a measured one from the Crystallography Open Database"}, "values": {"electronic_permittivity": 2.21, "refractive_index": 1.49, "principal_refractive_indices": [1.478, 1.491, 1.491], "birefringence": 0.013, "reflectance_below_the_gap": 0.038, "electronic_polarisability_Å3_per_formula_unit": 18.9, "electronic_permittivity_tensor": [[2.22, 0, 0], [0, 2.22, 0], [0, 0, 2.18]], "born_charges_e": [{"site": "Cs", "mean": 1.37, "tensor": [[1.27, 0, 0], [0, 1.27, 0], [0, 0, 1.56]]}, {"site": "Ba", "mean": 2.56, "tensor": [[2.71, 0, 0], [0, 2.71, 0], [0, 0, 2.26]]}, {"site": "Cr", "mean": 2.97, "tensor": [[2.9, 0, 0], [0, 2.9, 0], [0, 0, 3.09]]}, {"site": "F1", "mean": -1.2, "tensor": [[-0.48, 0, 0], [0, -0.48, 0], [0, 0, -2.64]]}, {"site": "F2", "mean": -1.1, "tensor": [[-1.0, 0, 0], [0, -1.0, 0], [0, 0, -1.31]]}, {"site": "F3", "mean": -1.13, "tensor": [[-1.25, -0.3, 0.05], [-0.3, -1.25, 0.05], [0.05, 0.05, -0.88]]}]}, "ground_state": {"method": "r²SCAN+U", "program": "dft", "energy_above_hull_meV_per_atom": 0, "magnetic_order": "antiferromagnetic"}, "run_times": {"this_property": ["HSE06 single point (16 atoms, 9 k-points, spin-polarised): 17 s on 16 vCPUs (AMD EPYC).", "HSE06 DFPT permittivity and Born charges with their ground state (16 atoms, 9 k-points, further k-points of its own for the field's response, spin-polarised): 2.3 min on 16 vCPUs (AMD EPYC).", "Together these used 41 vCPU-minutes."]}}